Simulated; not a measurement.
{"property": "binding energies and charge levels of a defect pair", "host": "monoclinic HfO₂", "formula": "HfO2", "space_group": "P2_1/c", "defect": "Si on a site of Hf next to an interstitial Li", "symbol": "Si_Hf–Li_i", "method": "The defects' values and the gaps are calculated by DFT, and not measured. The main ones are the hybrid HSE06's, with PBE0's and r²SCAN's beside them where those were obtained. The program is the DFT code, a plane-wave PAW code, at 420 eV, with one mean-value k-point in each supercell. In every functional the cell is held at r²SCAN's lattice, and the host's sites and the distances between them are r²SCAN's. At each charge r²SCAN relaxed many starts in the small cell (sites, bonds made or broken, spins and random moves), and the best of those in the main cell. HSE06 then relaxed the best few at the charges that might be stable, with further starts where a carrier might settle on one atom. PBE0, whose gap is wider, relaxed HSE06's lowest states again. Charged cells have Kumagai and Oba's correction (Phys. Rev. B 89, 195205), by our own code, with the static permittivity. Band edges are the perfect crystal's in the same functional, a hybrid's from a coarse mesh plus r²SCAN's change to a fine one, and they aren't shifted to the measured gap. As a check of the size, r²SCAN's lowest structures were relaxed again in the large cell. There is no spin–orbit coupling, dispersion term or vibrational energy. Each run's spin is collinear and fixed. Open shells with no net spin were tried only on dangling bonds in a covalent crystal, or where some moments had turned over by themselves. Holes on separate anions were mostly tried only with parallel spins, so their net spin is undecided.", "known_error": "Against 60 measured levels of pairs, most of them in Si and none a deep one in an oxide, this method's HSE06 missed by 0.09 eV on average and by at most 0.42, so close levels or spins may be in the wrong order, and 14 of the 60 came out metastable or at or beyond a band's edge. Against 18 measured binding energies HSE06 missed by 0.21 eV on average and by at most 0.74, nearly always binding too strongly. Other functionals' values weren't checked against measurements. Levels in wide-gap oxides and nitrides are probably less sure, since they move with the share of exact exchange. The large cell moved about 95% of r²SCAN's levels and bindings by 0.09 eV or less, though it tends to move a layered host's further. Searching 61 defects again, with three times the random moves, found a lower state in HSE06 for 5 of them, by 0.2 to 0.5 eV, and at 7 of 183 stable charges.", "definitions": "The two parts are nearest neighbours of their kinds of site, and an interstitial lies beside its partner or on an atom beside it. A binding energy is the separate parts' energy less the pair's, so it's positive where they attract. At a fixed charge the parts share it in the cheapest way that their counted states allow, which may leave a hole (h⁺) or an electron (e⁻) to the crystal. At a given Fermi level each has its own stable charge, and electrons come and go at that level. A neutral defect is the lowest of its neutral state and its charged ones with their carriers given to the crystal, at the band's edge or self-trapped. Each charge has the lowest sites, shape and spin that were found for it, so a level may join states on unlike sites. Levels are thermodynamic. Stable charges, structures and unlabelled values are HSE06's. A level at or just beyond an edge is of a localised state, and may lie inside the real gap, above all where HSE06's is too narrow. Another functional's values are for the same charges, from its own valence band, and may lie outside its own gap. They're left out where no such state was obtained in it, or its lowest isn't counted. A state isn't counted if a carrier has over 30% of its weight spread on the far half of the atoms, so shallow, hydrogen-like levels are missing, and such a donor or acceptor shows as charged across the gap. Nor is one in which the host breaks down at an extreme charge, by joining its anions with more holes than the parts bring or by further atoms leaving their sites, though most that have a milder charge's shape do count, as do most pairs with v_O at +2. Such states weren't searched in full. A state's energy is its cell's less the perfect cell's, with its electrons exchanged at the valence band's top and no reservoir for its atoms. Its nearest atoms are in Å from its middle. An atom's moment is the spin in its share of the cell, which can be a neighbour's dangling bond's. A small v is a vacancy.", "notes_with_values_in_HSE06_unless_they_name_another_method": ["Some of these results are doubtful; see the notes after them."], "band_gap_eV": {"HSE06": 5.69, "PBE0": 6.45, "r2SCAN": 4.59}, "binding_energies": {"at_fixed_charge": [{"reaction": "Si_Hf(0) + Li_i(+1) → Si_Hf–Li_i(+1)", "binding_eV": {"HSE06": 1.09, "PBE0": 1.09, "r2SCAN": 1.06, "r2SCAN_in_the_large_cell": 1.04}}, {"reaction": "Si_Hf(-2) + Li_i(+1) → Si_Hf–Li_i(-1)", "binding_eV": {"HSE06": 1.66, "PBE0": 1.67, "r2SCAN": 1.63, "r2SCAN_in_the_large_cell": 1.64}}], "by_fermi_level_in_HSE06": [{"fermi_level": "the host's own trapped hole's", "reaction": "Si_Hf(+1) + Li_i(+1) + e⁻ → Si_Hf–Li_i(+1)", "binding_eV": {"HSE06": 0.49}}, {"fermi_level": "mid-gap", "reaction": "Si_Hf(0) + Li_i(+1) → Si_Hf–Li_i(+1)", "binding_eV": {"HSE06": 1.09}}, {"fermi_level": "the conduction band's bottom", "reaction": "Si_Hf(-2) + Li_i(-1) → Si_Hf–Li_i(-1) + 2 e⁻", "binding_eV": {"HSE06": 1.13}}], "between_neutral_defects_in_HSE06": {"binding_eV": {"HSE06": 1.81}, "with_their_carriers_in_the_crystal": []}}, "stable_charges_in_HSE06": [1, -1], "charge_transition_levels": [{"transition": "(+1/-1)", "above_valence_band_eV": {"HSE06": 4.56, "PBE0": 4.95, "r2SCAN": 3.83, "r2SCAN_in_the_large_cell": 3.83}, "below_conduction_band_in_HSE06_eV": 1.13}], "levels_of_metastable_charges_between": [{"transition": "(+1/0)", "above_valence_band_eV": {"HSE06": 4.7, "r2SCAN": 3.89}, "below_conduction_band_in_HSE06_eV": 0.98}, {"transition": "(0/-1)", "above_valence_band_eV": {"HSE06": 4.42, "r2SCAN": 3.76}, "below_conduction_band_in_HSE06_eV": 1.27}], "parts_alone": {"Si_Hf": {"stable_charges_in_HSE06": [1, 0, -1, -2], "charge_transition_levels": [{"transition": "(+1/0)", "above_valence_band_eV": {"HSE06": 0.7, "PBE0": 1.07, "r2SCAN": 0.11, "r2SCAN_in_the_large_cell": 0.09}, "below_conduction_band_in_HSE06_eV": 4.99}, {"transition": "(0/-1)", "above_valence_band_eV": {"HSE06": 4.7, "PBE0": 5.1, "r2SCAN": 3.89, "r2SCAN_in_the_large_cell": 3.93}, "below_conduction_band_in_HSE06_eV": 0.98}, {"transition": "(-1/-2)", "above_valence_band_eV": {"HSE06": 4.99, "PBE0": 5.39, "r2SCAN": 4.33, "r2SCAN_in_the_large_cell": 4.33}, "below_conduction_band_in_HSE06_eV": 0.69}]}, "Li_i": {"stable_charges_in_HSE06": [1, -1], "charge_transition_levels": [{"transition": "(+1/-1)", "above_valence_band_eV": {"HSE06": 5.42, "PBE0": 5.82, "r2SCAN": 4.61, "r2SCAN_in_the_large_cell": 4.6}, "below_conduction_band_in_HSE06_eV": 0.27}], "levels_of_metastable_charges_between": [{"transition": "(+1/0)", "above_valence_band_eV": {"HSE06": 5.43, "PBE0": 5.83, "r2SCAN": 4.58, "r2SCAN_in_the_large_cell": 4.58}, "below_conduction_band_in_HSE06_eV": 0.26}, {"transition": "(0/-1)", "above_valence_band_eV": {"HSE06": 5.41, "PBE0": 5.81, "r2SCAN": 4.65, "r2SCAN_in_the_large_cell": 4.63}, "below_conduction_band_in_HSE06_eV": 0.28}]}}, "states": [{"method": "HSE06", "charge": 1, "stable_for_fermi_levels_eV": [0.0, 4.56], "net_spin_μB": 0, "structure": "One Si lies 0.64 Å from a 7-fold site of Hf, with 5 O at 1.66 to 1.83 Å and 1 Li at 2.42 Å. One Li lies between the sites, with 5 O at 1.89 to 2.08 Å, 1 Si at 2.42 Å and 1 Hf at 2.78 Å. Those two atoms are 2.42 Å apart.", "energy_eV": {"HSE06": 14880.462}, "of_which_Kumagai_Oba_correction_eV": -0.08, "nearest_atoms": ["Si -0.43 0.26 1.10", "Li 0.43 -0.26 -1.10", "O 0.18 0.83 2.54", "O 0.94 -0.81 0.83", "O 0.31 1.41 -0.05", "O -1.91 1.23 1.39", "O -1.47 -1.15 1.64", "O 1.49 -1.67 -1.78", "O -1.25 -1.25 -1.04", "O 0.94 0.77 -2.74", "Hf 2.78 -0.24 -2.59", "Hf -0.22 -2.84 -2.15", "Hf -0.29 2.33 -2.13", "O -1.93 1.38 -1.36", "Hf 1.94 -0.25 2.74"], "next_state_found": {"method": "HSE06", "higher_by_eV": {"HSE06": 0.12}, "net_spin_μB": 0, "structure": "One Si lies 0.78 Å from a 7-fold site of Hf, with 4 O at 1.63 to 1.69 Å and 1 Li at 2.42 Å. One Li lies between the sites, with 5 O at 1.86 to 2.18 Å, 1 Si at 2.42 Å and 2 Hf at 2.79 to 2.80 Å. Those two atoms are 2.42 Å apart."}}, {"method": "HSE06", "charge": 0, "stable_for_fermi_levels_eV": null, "net_spin_μB": 1, "structure": "One Si lies 0.77 Å from a 7-fold site of Hf, with 3 O at 1.63 to 1.66 Å and 1 Li at 2.35 Å. One Li lies between the sites, with 5 O at 1.89 to 2.21 Å, 1 Si at 2.35 Å and 4 Hf at 2.63 to 2.80 Å. Those two atoms are 2.35 Å apart. Its largest moments, in μB, are 0.52 on Si and 0.13 on Li.", "energy_eV": {"HSE06": 14885.164}, "of_which_Kumagai_Oba_correction_eV": 0}, {"method": "HSE06", "charge": -1, "stable_for_fermi_levels_eV": [4.56, 5.69], "net_spin_μB": 0, "structure": "One Si lies 0.69 Å from a 7-fold site of Hf, with 3 O at 1.71 to 1.77 Å and 1 Li at 2.21 Å. One Li lies between the sites, with 5 O at 1.94 to 2.24 Å, 1 Si at 2.21 Å and 4 Hf at 2.65 to 2.81 Å. Those two atoms are 2.21 Å apart.", "energy_eV": {"HSE06": 14889.58}, "of_which_Kumagai_Oba_correction_eV": 0.263, "nearest_atoms": ["Si -1.07 0.14 -0.22", "Li 1.07 -0.14 0.22", "O -2.40 -0.93 -0.32", "O -1.70 1.48 0.63", "O -1.31 0.72 -1.87", "O 0.88 1.11 1.69", "O 1.35 1.19 -1.19", "O 0.41 -1.64 1.49", "O 2.93 -1.03 -0.28", "O 0.87 -1.73 -1.34", "Hf 1.82 -2.68 0.37", "Hf 2.24 -0.46 -2.27", "Hf 1.79 2.56 0.34", "Hf 1.38 -0.48 2.99", "Hf -2.98 -0.47 -2.31"], "next_state_found": {"method": "HSE06", "higher_by_eV": {"HSE06": 0.39}, "net_spin_μB": 0, "structure": "One Si lies 0.62 Å from a 7-fold site of Hf, with 3 O at 1.68 to 1.87 Å and 1 Li at 2.21 Å. One Li lies between the sites, with 4 O at 1.87 to 1.94 Å, 1 Si at 2.21 Å and 2 Hf at 2.68 to 2.83 Å. Those two atoms are 2.21 Å apart."}}, {"method": "HSE06", "charge": -2, "stable_for_fermi_levels_eV": null, "net_spin_μB": 1, "structure": "One Li lies between the sites, with 5 O at 1.95 to 2.24 Å, 1 Si at 2.21 Å and 4 Hf at 2.65 to 2.81 Å. One Si lies 0.72 Å from a 7-fold site of Hf, with 3 O at 1.71 to 1.74 Å and 1 Li at 2.21 Å. Those two atoms are 2.21 Å apart. Its largest moments, in μB, are 0.29 on Hf and 0.16 on Hf.", "energy_eV": {"HSE06": 14895.441}, "of_which_Kumagai_Oba_correction_eV": 0.682}, {"method": "HSE06", "charge": -3, "stable_for_fermi_levels_eV": null, "net_spin_μB": 0, "structure": "One Si lies 0.96 Å from a 7-fold site of Hf, with 2 O at 1.75 to 1.76 Å, 1 Li at 2.30 Å and 2 Hf at 2.69 to 2.71 Å. One Li lies between the sites, with 4 O at 1.83 to 2.22 Å, 1 Si at 2.30 Å and 1 Hf at 2.84 Å. Those two atoms are 2.30 Å apart.", "energy_eV": {"HSE06": 14901.273}, "of_which_Kumagai_Oba_correction_eV": 1.258}, {"method": "HSE06", "charge": -5, "stable_for_fermi_levels_eV": null, "net_spin_μB": 0, "structure": "One Li lies between the sites, with 3 O at 1.79 to 1.93 Å, 1 Si at 2.31 Å and 1 Hf at 2.62 Å. One Si lies 0.94 Å from a 7-fold site of Hf, with 2 O at 1.71 to 1.78 Å, 1 Li at 2.31 Å and 2 Hf at 2.73 to 2.76 Å. Those two atoms are 2.31 Å apart.", "energy_eV": {"HSE06": 14913.659}, "of_which_Kumagai_Oba_correction_eV": 2.946}], "search": {"charges_tried": [-5, -4, -3, -2, -1, 0, 1], "r2SCAN_relaxations_in_the_small_cell": 519, "r2SCAN_relaxations_in_the_main_cell": 40, "HSE06_relaxations": 24}, "host_crystal": {"lattice": "relaxed in r²SCAN", "primitive_cell_Å": ["5.1140 0.0000 -0.0063", "0.0000 5.1815 0.0000", "-0.8642 0.0000 5.2243"], "atoms_Å": ["Hf 0.8923 0.2168 1.5230", "Hf 3.3574 4.9648 3.6950", "Hf 3.7896 2.8075 1.0828", "Hf 0.4602 2.3740 4.1351", "O -0.1845 3.8465 2.7241", "O 4.4343 1.3350 2.4938", "O 4.0022 1.2557 5.1060", "O 0.2476 3.9258 0.1120", "O 1.6318 0.8613 3.4243", "O 2.6180 4.3202 1.7937", "O 2.1859 3.4521 4.4058", "O 2.0639 1.7294 0.8121"], "static_permittivity_in_r2SCAN_xx_yy_zz": [19.8, 18.3, 15.0], "supercells": {"small": {"atoms": 96, "nearest_image_Å": 10.6}, "main": {"atoms": 144, "nearest_image_Å": 12.4, "matrix": [[-1, 2, -1], [1, 2, 1], [2, -1, -1]], "k_point": [0.23, -0.23, -0.208]}, "large": {"atoms": 288, "nearest_image_Å": 15.9}}}, "notes_on_the_results": {"notes_with_values_in_HSE06_unless_they_name_another_method": ["Si_Hf(-2) has more electrons than such parts usually hold, near the conduction band, so some may be the host's own.", "Li_i(-1) has more electrons than such parts usually hold, near the conduction band, so some may be the host's own.", "In HSE06 the host traps a hole by itself, 0.10 eV from the band's edge, so a further one that a defect holds no more than 0.05 eV deeper isn't counted."]}, "run_times": ["search of many r²SCAN relaxations, four at a time, in the small cell, 10 runs (96 to 97 atoms): 2,207 to 4,698 s each on 16 vCPUs (AMD EPYC).", "r²SCAN relaxation, in the main cell, 41 runs: 79 to 452 s each on 8 vCPUs (AMD EPYC, Intel Xeon).", "HSE06 band edges, in the primitive cell (12 atoms): 17 s on 32 vCPUs (AMD EPYC).", "r²SCAN band edges, in the primitive cell, 2 runs (12 atoms): 8 to 42 s each on 32 vCPUs (AMD EPYC).", "HSE06 relaxation, in the main cell, 25 runs: 7 to 28 s each on one H100.", "r²SCAN relaxation, in the large cell: 94 s on 32 vCPUs (AMD EPYC).", "r²SCAN relaxation, in the large cell, 4 runs: 7 to 21 s each on one H100.", "PBE0 relaxation, in the main cell, 5 runs: 6 to 14 s each on one H100.", "PBE0 band edges, in the primitive cell (12 atoms): 15 s on 32 vCPUs (AMD EPYC)."]}